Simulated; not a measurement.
{"formula": "MnNi2AgN", "space_group": "P4/mmm", "property": "optical response and colour of a metal", "method": {"name": "r²SCAN", "program": "dft", "known_error": "In our tests on 21 metals, its reflectance near 633 nm missed the measured one by 4 percentage points in the median, but by 19 to 28 in copper, TiN and AuAl₂, and in an earlier test by 38 in VN."}, "notes": ["The spectrum is that of independent particles, without local fields or spin–orbit coupling. The free electrons' damping isn't calculated, but taken as 0.1 eV. The transitions between bands are smeared by 0.1 eV, and their lifetimes, which would smooth peaks and dips, are left out.", "A reflectance is a flat surface's at normal incidence, and the colour is that of its mirror reflection in daylight. They and ε are means over polarisations. The film is free-standing and has that mean ε, and the sunlight is AM1.5G. The sphere is far smaller than the wavelength, and a value for a range is a mean over photon energy.", "r²SCAN puts the filled d bands of Ag too high, so any transitions from them begin too low, in a true metal by some tenths of an eV. These are the figures of the magnetic order that is given, and can change much with that order. The plasma energy and colour can be far off if the moments are false.", "The lowest plasmon is taken as the first energy at which ε₁ rises through zero with an ε₂ under 2, or under 5 if that zero is sharp.", "The remaining notes are on the crystal's structure and ground state.", "r²SCAN can give a metal moments that are too large, or that the real one lacks, and can choose the wrong order."], "structure": {"cell": {"a": 3.849, "c": 3.894}, "sites": [["Mn", "1a", 0, 0, 0], ["Ni", "2e", 0, 0.5, 0.5], ["Ag", "1c", 0.5, 0.5, 0], ["N", "1b", 0, 0, 0.5]], "relaxed_in": "r²SCAN", "starting_structure": "a calculated one from the Alexandria database"}, "values": {"unscreened_plasma_energy_of_free_electrons_eV": 2.2, "least_unscreened_plasma_energy_over_polarisations_eV": 2.05, "polarisation_of_plasmon_and_onset": "across c", "lowest_plasmon_eV": null, "interband_onset_eV": null, "reflectance_percent": {"450 nm": 42, "550 nm": 46, "633 nm": 55, "650 nm": 54}, "permittivity_at_633_nm": {"ε1": 0.25, "ε2": 21}, "interband_ε2": {"0.5 eV": 67, "0.75 eV": 34, "1 eV": 22, "1.25 eV": 20, "1.5 eV": 17, "2 eV": 20, "3 eV": 10, "5 eV": 9.2}, "colour_CIELAB": {"L*": 75, "a*": 6, "b*": 7, "C*": 9}, "sunlight_absorbed_by_an_opaque_piece_percent": 49, "daylight_through_a_10_nm_film_percent": 32, "width_of_hyperbolic_range_eV": 0.0, "absorption_of_a_small_sphere_in_water_um2_per_um3": {"400 to 700 nm": 18, "700 to 1350 nm": 6.3}, "mean_interband_ε2_from_800_to_2500_nm": 29}, "ground_state": {"method": "r²SCAN", "program": "dft", "energy_above_hull_meV_per_atom": 74, "magnetic_order": "antiferromagnetic"}, "notes_on_the_results": {"notes": ["The free electrons' plasma energy is 2.20 eV (2.3 across c and 2.0 along c). The plasmon is given for light polarised across c, where the crystal conducts best. That polarisation's ε₁ first rises through zero at 1.08 eV, but with an ε₂ of 16 that is too damped to count as a plasmon. That polarisation has no plasmon up to 24 eV.", "For light polarised across c, the ε₂ of the transitions between bands is already over 1 at 0.3 eV, the lowest energy that is looked at, so no onset is given.", "At 633 nm, by axis, ε is 1.8 + 22i across c and −2.8 + 19i along c.", "The absorption of a small sphere of it in water has no strong, clear peak between 0.5 and 5 eV, but rises to 49 μm² per μm³ by 5 eV. The sphere's plasmon needs ε₁ near −3.5 and a small ε₂.", "From 0.3 eV, the lowest energy that is looked at, to 1.08 eV, ε₁ is negative for one polarisation and positive for another, and that is the widest of several such stretches. But to count as hyperbolic it has to be larger in size than ε₂ in both, and no such range is 0.05 eV wide. Within that stretch it comes nearest at 0.76 eV, where ε is −16 + 34i across c and 14 + 37i along c."]}, "run_times": {"this_property": ["r²SCAN single point with independent-particle optics (10 atoms, 784 k-points, 392-point k-mesh for the optics, 144 bands, k·p interpolation between the k-points, spin-polarised): 3.3 min on 4 vCPUs (AMD EPYC)."]}}